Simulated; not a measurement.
{"formula": "K2Mg2(SO4)3", "space_group": "P2_13", "property": "spin–orbit splittings at the band edges", "method": {"name": "r²SCAN with spin–orbit coupling", "program": "dft", "known_error": "In our tests on 11 semiconductors with no atom heavier than tellurium, r²SCAN's split-off energies were typically 5% under the measured ones (in Carrier and Wei, arXiv:cond-mat/0403409), while its gaps are usually too narrow, and its spin splittings have had only one test against measurement (Sakano et al., arXiv:1205.3005)."}, "notes": ["The bands, and so the gap, were made self-consistent with spin–orbit coupling, with no atom moved.", "Coordinates of k are in the reciprocal axes of the conventional cell.", "The remaining notes are on the crystal's structure and ground state.", "The gap in r²SCAN is typically 20 to 30% too narrow, by our tests."], "structure": {"cell": {"a": 9.926}, "sites": [["K", "4a", 0.0671, 0.0671, 0.0671], ["K", "4a", 0.2985, 0.2985, 0.2985], ["Mg", "4a", 0.5851, 0.5851, 0.5851], ["Mg", "4a", 0.8486, 0.8486, 0.8486], ["S", "12b", 0.0342, 0.7312, 0.1264], ["O", "12b", -0.0011, 0.0893, 0.3489], ["O", "12b", 0.013, 0.8068, 0.2529], ["O", "12b", 0.0242, 0.9443, 0.7909], ["O", "12b", 0.08, 0.1753, 0.7445]], "relaxed_in": "r²SCAN", "starting_structure": "a measured one from the Crystallography Open Database"}, "values": {"r²SCAN_gap_without_the_coupling_eV": 6.54, "r²SCAN_gap_with_the_coupling_eV": 6.54, "valence_top_at": "near k = (0.25, 0, 0)", "conduction_bottom_at": "Γ", "valence_spin_splitting_meV": 5, "conduction_spin_splitting_meV": 0, "conduction_spin_splitting_coefficient_α_eV_Å": "under 0.05"}, "ground_state": {"method": "r²SCAN", "program": "dft", "energy_above_hull_meV_per_atom": 0, "magnetic_order": "none"}, "notes_on_the_results": {"notes": ["Without the coupling, neither edge is a threefold level that lies clear of the other bands, so no split-off energy is given.", "Spins at the valence edge: the band's two branches lie 5.5 meV apart. The edge lies 0.158 Å⁻¹ from Γ, where time reversal makes them meet, and 21 meV higher than the band there. That is more than the splitting, so the edge has been moved by something else, and no linear coefficient describes it.", "Spins at the conduction edge: the band's two branches lie within 1 meV of each other. Near Γ they have no splitting that is linear in k, or one with a coefficient under 0.05 eV Å."]}, "run_times": {"this_property": ["r²SCAN+SOC single point with band energies (76 atoms, 3×3×3 k-mesh, with a search for the band edges over many further k-points): 5.1 min on 16 vCPUs (AMD EPYC)."]}}